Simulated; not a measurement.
{"formula": "Ni9Ga2As", "space_group": "P4/mmm", "property": "magnetocrystalline anisotropy and orbital moments", "method": {"name": "r²SCAN with spin–orbit coupling, in the projected form, by second variation, summed by tetrahedra, without the spins' canting", "program": "dft", "known_error": "On 20 ferromagnetic metals in our tests, given their measured structures and orders, it had the measured easy direction for 16 and the anisotropy constant within a factor of two for 10, but another order can reverse its sign. r²SCAN has no unique form for spins that can tilt. On 60 random magnets with small cells, in the DFT code but with smearing, older PAW data and coarser k-meshes, the spin–orbit part in its multicollinear form, which we trust less, differed from the projected form's by a median of 21%, and had the other sign for 6."}, "notes": ["The anisotropy is for 0 K, and includes the dipolar energy. We haven't tested the orbital moments against measurements."], "caution": "The crystal's structure or ground state is in some doubt; see the notes after the results.", "values": {"anisotropy_constant_MJ_per_m3": 0.082, "anisotropy_energy_meV_per_magnetic_atom": 0.0085, "easy_axis": "c", "direction_is_clear_of_the_k_point_error": true, "orbital_moments_μB": {"spins along c": {"Ni2": 0.022, "Ni3": 0.015, "Ni4": 0.02}, "spins along a": {"Ni2": 0.021, "Ni3": 0.027, "Ni4": 0.014}}}, "structure": {"cell": {"a": 3.535, "c": 10.65}, "sites": [["Ni", "1a", 0, 0, 0], ["Ni", "2e", 0, 0.5, 0.5], ["Ni", "2g", 0, 0, 0.3326], ["Ni", "4i", 0, 0.5, 0.1665], ["Ga", "2h", 0.5, 0.5, 0.3354], ["As", "1c", 0.5, 0.5, 0]], "relaxed_in": "r²SCAN", "starting_structure": "a calculated one from the Alexandria database"}, "ground_state": {"method": "r²SCAN", "program": "dft", "energy_above_hull_meV_per_atom": 14, "magnetic_order": "antiferromagnetic", "kind_of_order_is_decided_in_this_method": false}, "notes_on_the_results": {"notes": ["In the calculated order, spins are parallel out to 2.51 Å, and opposed in 1/5 of the Ni4–Ni4 pairs at 3.54 Å and in none of the Ni2–Ni4 pairs at 3.55 Å. An element's sites are numbered as they come in the structure. The real crystal's pattern can be another.", "Spin–orbit coupling is added to the collinear state by second variation. In r²SCAN the spin moments within atomic spheres are Ni2 ±0.38, Ni3 ±0.35, Ni4 ±0.28 μB.", "The easy axis is c. Spins at right angles to it, along a, cost 0.0085 meV per magnetic atom more, so K = 0.082 MJ/m³, to within about 0.008 from the k-points and how they are summed.", "In meV per magnetic atom, the energy along a less that along c is made of +0.0101 from spin–orbit coupling in second variation with smearing, +0.0001 from removing the smearing and −0.0017 from the dipolar fields between the atoms (without a sample's shape). Half the change in each element's spin–orbit energy is Ni +0.0100, Ga +0.0004, As +0.0005. That splits what two elements cause together equally between them, and would add up to the first part if second order were exact.", "Orbital moments are means over a site's atoms, projected on orthogonalised (Löwdin) atomic orbitals, in second variation, and positive where parallel to the atom's spin.", "The dipolar part is summed over the spin density of the run without spin–orbit coupling. It leaves out each atom's field on itself, taking an atom to be all the points that lie nearest to it.", "In its projected form, r²SCAN sees the spin density only along the direction that is being tested, so a tilt of the spins away from that direction has no exchange field. Symmetry lets the spins cant when they lie along some of these directions. The projected form leaves out the energy of that canting, which can exceed the whole anisotropy, and reverse its sign.", "The finest k-mesh has 1,296 points. The directions' energies are summed on it by tetrahedra, which have no smearing but converge more slowly with the k-mesh. The density, the spin and orbital moments and the elements' shares have a Gaussian smearing of 0.1 eV. The PAW data and the cutoff, of 528 eV, are the defaults of the DFT code.", "The remaining notes are on the crystal's structure and ground state.", "The magnetic order is undecided, since the lowest states are too close to rank with confidence. DFT often gives a metal weak moments that the real one lacks, so this one's may not be real."]}, "run_times": {"this_property": ["r²SCAN single point (24 atoms, 162 k-points, spin-polarised): 2.3 min on 8 vCPUs (Intel Xeon).", "NumPy and SciPy, dipolar sum over the spin density: 20 s on 8 vCPUs (Intel Xeon).", "r²SCAN single point with force-theorem magnetic anisotropy, continued from the converged state, 2 runs (24 atoms, 162 k-points, spin-polarised): 4.8 min and 22 min (1,296-point k-mesh for the non-self-consistent bands) on 8 vCPUs (Intel Xeon).", "Together these used 4.0 vCPU-hours."]}}